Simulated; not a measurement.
{"formula": "CsCe(CO3)2", "space_group": "C2/c", "property": "effective masses", "method": {"name": "r²SCAN+U without spin–orbit coupling or phonons, as the bare bands' conductivity masses, averaged over each edge's carriers at 300 K", "program": "The DFT code and BoltzTraP2 26.3.1"}, "notes": ["A carrier's mass is the harmonic mean over directions.", "The distance to the next band is the least at one k-point, among the states within 0.1 eV of the edge.", "A density-of-states mass is that of one band with both spins which would hold as many carriers.", "The moments are held in their order, which a real crystal may have lost at 300 K. Another order, even of nearly the same energy, can halve or double a heavy mass.", "Values are capped at 50 mₑ. A heavier mass is only rough, and the interpolation's noise can make it far too light.", "These masses can depend strongly on the U, and with the same U two codes differed by a quarter in one of our tests. Real carriers in such a crystal may hop as small polarons, which are left out.", "Coordinates of k are in the reciprocal axes of the conventional cell.", "The remaining notes are on the crystal's structure and ground state.", "In our tests on UO₂, CeO₂ and CeF₃, the gap in r²SCAN+U was about 1 to 3 eV too narrow (against the measured gaps in Chen and Kaltsoyannis, J. Phys. Chem. C 126, 11426, 2022; Lukens et al., Chemical Science, 2023; and Itoh et al., Journal of Luminescence, 2009).", "r²SCAN+U can choose the wrong magnetic order, or give one to a crystal that really has none."], "caution": "Some of these results are doubtful; see the notes after them.", "values": {"electron_mass_mₑ": "over 50", "electron_masses_by_direction_mₑ": {"at 2° from a": "over 50", "along b": "over 50", "at 2° from the normal to the ab plane": "over 50"}, "electron_density_of_states_mass_mₑ": 23, "effective_density_of_conduction_states_at_300_K_per_cm3": 2.7e+21, "conduction_bottom_at": "Γ", "distance_to_the_next_conduction_band_of_its_spin_eV": 0.0, "distance_to_the_conduction_bottom_of_the_other_spin_eV": 0.72, "hole_mass_mₑ": "over 50", "hole_masses_by_direction_mₑ": {"at 4° from c": "over 50", "along b": "over 50", "at 4° from the normal to the bc plane": "over 50"}, "hole_density_of_states_mass_mₑ": 30, "effective_density_of_valence_states_at_300_K_per_cm3": 4.2e+21, "valence_top_at": "Γ", "distance_to_the_next_valence_band_of_its_spin_eV": 0.0, "distance_to_the_valence_top_of_the_other_spin_eV": 2.06}, "structure": {"cell": {"a": 9.268, "b": 9.67, "c": 7.472, "beta": 111.61}, "sites": [["Cs", "4e", 0, 0.1066, 0.25], ["Ce", "4e", 0, 0.6043, 0.25], ["C", "8f", 0.2227, 0.3799, 0.2456], ["O", "8f", 0.0885, 0.3821, 0.1037], ["O", "8f", 0.1768, 0.2129, 0.7424], ["O", "8f", 0.2477, 0.4749, 0.3733]], "relaxed_in": "r²SCAN+U (U = 1 eV on Ce)", "starting_structure": "a calculated one from the Alexandria database"}, "ground_state": {"method": "r²SCAN+U", "program": "dft", "energy_above_hull_meV_per_atom": 0, "magnetic_order": "ferromagnetic", "kind_of_order_is_decided_in_this_method": false}, "notes_on_the_results": {"notes": ["Electrons, whose edge lies at Γ: 62 mₑ at 2° from a, 64 along b and 140 at 2° from the normal to the ab plane, with a harmonic mean of 77. Their density-of-states mass, that of one band with both spins which would hold as many carriers as all their valleys do, is 22.8 mₑ. At the edge's own wavevector, the next band of its spin lies 0.02 eV higher. Among the states within 0.1 eV of the edge, that vertical distance falls to zero. The other spin's edge lies about 0.72 eV higher.", "Holes, whose edge lies at Γ: 360 mₑ at 4° from c, 2600 along b and 2900 at 4° from the normal to the bc plane, with a harmonic mean of 860. Their density-of-states mass, that of one band with both spins which would hold as many carriers as all their valleys do, is 30.2 mₑ. At the edge's own wavevector, the next band of its spin lies 0.02 eV lower. Among the states within 0.1 eV of the edge, that vertical distance falls to zero. The other spin's edge lies about 2.06 eV lower.", "HSE06 puts the conduction bottom at zone-boundary point k = (0, 1, 0), so the electrons' masses may differ from these.", "HSE06 puts the valence top at zone-boundary point k = (0, 1, 0), so the holes' masses may differ from these.", "The gap of these bands, 2.08 eV, is well under HSE06's, 4.44, so their edges may be other states than the real ones, or have other shapes.", "The conduction band may be cerium's 4f, which r²SCAN misplaces.", "The remaining notes are on the crystal's structure and ground state.", "The magnetic order is undecided, since the lowest states are too close to rank with confidence."], "on_the_method": {"known_error": "We have no test on magnets or on bands as narrow as its electrons' and holes', whose masses depend strongly on the functional and the U, and whose real carriers often hop as small polarons."}}, "run_times": {"this_property": ["r²SCAN+U single point with band energies, 5 runs (20 atoms, 144 k-points, spin-polarised): from 24 s (bands at 55 k-points) to 2.2 min (bands at 320 k-points) on 16 vCPUs, summing to 5.1 min.", "BoltzTraP2, band interpolation and Boltzmann transport (20 atoms, 8 bands, 55 irreducible k-points): 3 s on 4 vCPUs (AMD EPYC).", "Together these used 82 vCPU-minutes."]}}